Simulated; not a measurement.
{"material": "Au(001) on Mo₂C(111) (ζ-Fe₂N structure)", "family": "metal films on conducting carbides and nitrides", "design": {"metal": "Au(001)", "substrate": "Mo2C(111)"}, "interface": "Au(001) on Mo₂C(111) (ζ-Fe₂N structure)", "metal_structure": "fcc", "model": "A clean film on a clean face, at 0 K. It is strained to a common cell with at least six of its atoms to a layer, and never to a smaller one or a multiple of that, even where the two lattices match, so it usually meets the face at many different sites. The work of adhesion is the work to part them, or twice the metal's surface energy if that is less. The contact angle follows from it by the Young–Dupré equation.", "method": "r²SCAN+rVV10 with PAW at 450 eV, in the DFT code. The learned potential PET-MAD searched for the face's reconstruction and the film's placing, and DFT relaxed the lowest that it found, with the ceramic's lower half held and the film's outer layers rigid. There is no dipole correction. Each material's crystal and surface energy, and an insulator's band edges, were calculated once beforehand, and aren't among this design's timed runs.", "check_against_measurements": {"summary": "The work of adhesion was compared with published wetting, mostly read at second hand (Samsonov 1980, Xiao 1996, Nicholas 1998, Frage 2002, and others). Nearly all is of liquid drops, whose works were divided by 0.78, the median ratio of the liquids' measured tensions to the calculated surface energies. Only six pairs on these crystals were scored, too few for a verdict. Changes between Ag, Cu, Co and Ni on TiN were 0.89 J/m² off, against 1.68 for predicting none. The one change of substrate was 2.7 J/m² off, against a single doubtful angle for Co on ZrN, so the least change is supported only for a change of metal. On TiN and TiC, Ag, Cu, Co and Sn came out 0.5 to 1.2 J/m² too high. Pairs that reacted in the laboratory or were disputed were left out, though some are allowed here, such as Co on TiC. The angle was not scored, and the height is unchecked. Those six are all on the rock salt structure. Two that were found later, Cu on Mo₂C and Ag on Ti₂SnC, were missed by 0.1 and 0.2 J/m². The second was calculated to wet fully, so its value is just twice silver's surface energy. The other structures are unchecked, as are films of Sb, Bi and compounds.", "properties": {"work of adhesion": {"bar": "missed, with an error in a change of 1.30 J/m² where at most 0.45 was allowed, on 4 independent changes where 8 were needed", "least_change_taken_as_resolved": "1.5 J/m²"}}}, "caution": "Some of these results are doubtful; see the notes after them.", "work_of_adhesion_J_per_m2": 2.79, "work_to_part_J_per_m2": 3.07, "work_to_part_before_sides_relax_J_per_m2": 3.7, "work_to_part_by_PET_MAD_J_per_m2": 2.18, "given_back_as_sides_relax_J_per_m2": {"film": 0.41, "ceramic": 0.22}, "contact_angle_degrees": 0, "metal_surface_energy_J_per_m2": 1.39, "ceramic_surface_energy_mean_of_both_faces_J_per_m2": 3.09, "first_layer_above_highest_ceramic_atom_angstrom": 1.33, "first_layer_to_nearest_ceramic_atom": {"Au–Mo": {"least_angstrom": 2.71, "mean_angstrom": 2.83, "film_atoms": 12, "film_atoms_near_the_least": 12, "near_means_within_angstrom": 0.35}, "Au–C": {"least_angstrom": 2.26, "mean_angstrom": 2.91, "film_atoms": 12, "film_atoms_near_the_least": 4, "near_means_within_angstrom": 0.35}}, "in_the_top_angstrom_of_a_cell_of_the_bare_face": "3 Mo and 2 C", "area_angstrom2": 98.0, "film_principal_strains": [0.037, -0.0635], "angle_as_laid_between_film_shortest_in_plane_bond_and_face_shortest_repeat_degrees": 12.3, "k_mesh": [3, 2, 1], "crystals": ["Mo₂C is indexed in Pbcn, with a = 4.718 Å, b = 6.040 Å, c = 5.197 Å, as DFT relaxed it. It started from the Materials Project's entry mp-1552, which PET-MAD relaxed first."], "structure_relaxed_by_PET_MAD": {"cell_angstrom": [[3.848, 6.978, 0.0], [-10.191, 6.978, 0.0], [0.0, 0.0, 27.604]], "elements": ["Mo", "Mo", "Mo", "Mo", "Mo", "Mo", "C", "C", "C", "C", "Mo", "Mo", "Mo", "Mo", "C", "C", "C", "C", "Mo", "Mo", "Mo", "Mo", "Mo", "Mo", "Mo", "Mo", "Mo", "Mo", "Mo", "Mo", "C", "C", "C", "C", "Mo", "Mo", "Mo", "Mo", "C", "C", "C", "C", "Mo", "Mo", "Mo", "Mo", "Mo", "Mo", "Mo", "Mo", "Mo", "Mo", "Mo", "Mo", "C", "C", "C", "C", "Mo", "Mo", "Mo", "Mo", "C", "C", "C", "C", "Mo", "Mo", "Mo", "Mo", "Mo", "Mo", "Au", "Au", "Au", "Au", "Au", "Au", "Au", "Au", "Au", "Au", "Au", "Au", "Au", "Au", "Au", "Au", "Au", "Au", "Au", "Au", "Au", "Au", "Au", "Au", "Au", "Au", "Au", "Au", "Au", "Au", "Au", "Au", "Au", "Au", "Au", "Au", "Au", "Au", "Au", "Au", "Au", "Au", "Au", "Au", "Au", "Au", "Au", "Au"], "positions_angstrom": [[-7.443, 7.814, 5.5], [-0.423, 7.814, 5.5], [-4.638, 7.441, 6.064], [2.382, 7.441, 6.064], [-2.413, 5.487, 6.278], [-5.585, 12.465, 6.278], [-6.003, 9.079, 6.064], [-2.832, 2.102, 6.064], [2.575, 5.328, 6.086], [-4.445, 5.328, 6.086], [0.549, 5.262, 6.608], [-6.471, 5.262, 6.608], [-7.503, 10.36, 6.91], [-4.332, 3.382, 6.91], [0.608, 3.217, 6.891], [-2.564, 10.195, 6.891], [-0.928, 6.743, 7.039], [-7.948, 6.743, 7.039], [-4.608, 10.121, 7.264], [-1.436, 3.144, 7.264], [-9.464, 8.181, 7.472], [-2.444, 8.181, 7.472], [-6.464, 7.887, 8.03], [0.555, 7.887, 8.03], [2.688, 6.031, 8.271], [-4.332, 6.031, 8.271], [-1.433, 5.739, 8.809], [-4.605, 12.717, 8.809], [0.778, 3.809, 9.06], [-2.394, 10.786, 9.06], [-9.906, 7.17, 9.286], [-2.886, 7.17, 9.286], [-1.3, 3.682, 9.286], [-4.472, 10.659, 9.286], [-6.55, 10.526, 9.51], [-3.379, 3.549, 9.51], [-4.304, 8.638, 9.872], [-1.134, 1.662, 9.874], [-6.385, 8.495, 10.086], [0.64, 8.491, 10.075], [2.193, 4.979, 10.069], [-4.82, 4.976, 10.076], [-8.468, 8.344, 10.291], [-1.439, 8.363, 10.282], [0.767, 6.442, 10.584], [-6.26, 6.437, 10.559], [-6.538, 13.096, 11.044], [-3.355, 6.14, 11.05], [-1.161, 4.305, 11.306], [-4.384, 11.298, 11.303], [1.79, 3.922, 11.856], [-5.214, 3.962, 11.888], [-6.252, 8.982, 12.122], [0.808, 9.014, 12.108], [0.315, 5.37, 12.364], [-6.722, 5.392, 12.306], [-8.305, 8.889, 12.378], [-1.256, 8.919, 12.38], [-0.161, 1.799, 12.64], [-3.342, 8.787, 12.51], [-1.197, 6.88, 12.722], [-8.232, 6.843, 12.807], [3.776, 6.746, 13.117], [-3.207, 6.817, 13.18], [-4.862, 10.145, 13.089], [-1.667, 3.236, 13.083], [1.744, 6.632, 13.193], [-5.219, 6.604, 13.131], [-6.278, 11.651, 13.489], [-3.035, 4.749, 13.451], [-0.21, 4.303, 14.006], [-3.515, 11.371, 13.941], [-4.134, 10.044, 16.184], [-2.792, 14.246, 15.285], [-5.14, 12.868, 15.75], [-8.09, 12.355, 15.614], [-3.02, 16.886, 15.689], [-5.707, 16.132, 15.576], [-8.473, 15.732, 14.992], [-11.862, 16.179, 14.901], [-6.641, 20.76, 15.41], [-8.501, 18.485, 15.979], [-1.211, 11.822, 15.397], [0.282, 14.214, 15.657], [-2.399, 8.929, 17.962], [-0.409, 12.274, 17.968], [-3.135, 12.055, 17.836], [-5.89, 11.333, 18.002], [-1.292, 15.09, 17.88], [-3.997, 14.881, 17.77], [-6.606, 14.22, 17.722], [-9.203, 13.665, 17.91], [-4.763, 17.718, 17.894], [-7.394, 16.951, 17.942], [-10.045, 16.396, 17.229], [-7.995, 20.133, 17.994], [-4.125, 10.095, 20.054], [-2.2, 13.584, 20.054], [-4.861, 13.002, 20.054], [-7.522, 12.421, 20.054], [-2.937, 16.491, 20.054], [-5.598, 15.91, 20.054], [-8.258, 15.328, 20.054], [-10.919, 14.747, 20.054], [-6.334, 18.817, 20.054], [-8.995, 18.236, 20.054], [-1.464, 10.676, 20.054], [0.46, 14.165, 20.054], [-2.426, 8.932, 22.104], [-0.502, 12.421, 22.104], [-3.163, 11.839, 22.104], [-5.823, 11.258, 22.104], [-1.238, 15.328, 22.104], [-3.899, 14.747, 22.104], [-6.56, 14.165, 22.104], [-9.22, 13.584, 22.104], [-4.636, 17.654, 22.104], [-7.296, 17.073, 22.104], [-9.957, 16.491, 22.104], [-8.033, 19.98, 22.104]]}, "structure_relaxed_by_DFT": {"cell_angstrom": [[3.848, 6.978, 0.0], [-10.191, 6.978, 0.0], [0.0, 0.0, 27.604]], "elements": ["Mo", "Mo", "Mo", "Mo", "Mo", "Mo", "C", "C", "C", "C", "Mo", "Mo", "Mo", "Mo", "C", "C", "C", "C", "Mo", "Mo", "Mo", "Mo", "Mo", "Mo", "Mo", "Mo", "Mo", "Mo", "Mo", "Mo", "C", "C", "C", "C", "Mo", "Mo", "Mo", "Mo", "C", "C", "C", "C", "Mo", "Mo", "Mo", "Mo", "Mo", "Mo", "Mo", "Mo", "Mo", "Mo", "Mo", "Mo", "C", "C", "C", "C", "Mo", "Mo", "Mo", "Mo", "C", "C", "C", "C", "Mo", "Mo", "Mo", "Mo", "Mo", "Mo", "Au", "Au", "Au", "Au", "Au", "Au", "Au", "Au", "Au", "Au", "Au", "Au", "Au", "Au", "Au", "Au", "Au", "Au", "Au", "Au", "Au", "Au", "Au", "Au", "Au", "Au", "Au", "Au", "Au", "Au", "Au", "Au", "Au", "Au", "Au", "Au", "Au", "Au", "Au", "Au", "Au", "Au", "Au", "Au", "Au", "Au", "Au", "Au"], "positions_angstrom": [[-7.443, 7.814, 5.5], [-0.423, 7.814, 5.5], [-4.638, 7.441, 6.064], [2.382, 7.441, 6.064], [-2.413, 5.487, 6.278], [-5.585, 12.465, 6.278], [-6.003, 9.079, 6.064], [-2.832, 2.102, 6.064], [2.575, 5.328, 6.086], [-4.445, 5.328, 6.086], [0.549, 5.262, 6.608], [-6.471, 5.262, 6.608], [-7.503, 10.36, 6.91], [-4.332, 3.382, 6.91], [0.608, 3.217, 6.891], [-2.564, 10.195, 6.891], [-0.928, 6.743, 7.039], [-7.948, 6.743, 7.039], [-4.608, 10.121, 7.264], [-1.436, 3.144, 7.264], [-9.464, 8.181, 7.472], [-2.444, 8.181, 7.472], [-6.464, 7.887, 8.03], [0.555, 7.887, 8.03], [2.688, 6.031, 8.271], [-4.332, 6.031, 8.271], [-1.433, 5.739, 8.809], [-4.605, 12.717, 8.809], [0.778, 3.809, 9.06], [-2.394, 10.786, 9.06], [-9.906, 7.17, 9.286], [-2.886, 7.17, 9.286], [-1.3, 3.682, 9.286], [-4.472, 10.659, 9.286], [-6.55, 10.526, 9.51], [-3.379, 3.549, 9.51], [-4.301, 8.64, 9.89], [-1.128, 1.662, 9.875], [-6.371, 8.51, 10.101], [0.649, 8.499, 10.076], [2.185, 4.966, 10.084], [-4.828, 4.978, 10.075], [-8.463, 8.358, 10.285], [-1.437, 8.36, 10.273], [0.756, 6.432, 10.57], [-6.279, 6.435, 10.536], [-6.54, 13.106, 11.032], [-3.337, 6.123, 11.032], [-1.182, 4.345, 11.305], [-4.358, 11.292, 11.31], [1.78, 3.963, 11.876], [-5.242, 3.978, 11.852], [-6.248, 9.045, 12.15], [0.785, 9.044, 12.12], [0.318, 5.387, 12.398], [-6.73, 5.403, 12.325], [-8.325, 8.908, 12.331], [-1.281, 8.914, 12.343], [-0.183, 1.82, 12.502], [-3.346, 8.828, 12.488], [-1.2, 6.874, 12.701], [-8.248, 6.877, 12.745], [3.745, 6.804, 13.088], [-3.224, 6.788, 13.134], [-4.822, 10.198, 13.176], [-1.663, 3.244, 13.097], [1.708, 6.731, 13.216], [-5.255, 6.688, 13.081], [-6.244, 11.728, 13.472], [-3.093, 4.716, 13.512], [-0.265, 4.314, 14.012], [-3.452, 11.455, 14.001], [-5.233, 9.795, 15.502], [-2.974, 14.527, 15.118], [-5.133, 12.868, 15.735], [-7.922, 12.658, 15.681], [-4.161, 17.045, 14.749], [-6.277, 15.555, 15.482], [-8.907, 16.113, 15.07], [-11.614, 16.53, 14.657], [-6.62, 20.827, 15.314], [-8.445, 18.739, 16.099], [-1.208, 12.194, 15.42], [0.428, 14.559, 15.236], [-2.794, 9.791, 17.153], [-0.302, 12.266, 17.927], [-3.115, 12.431, 17.524], [-5.783, 11.116, 17.848], [-1.192, 15.059, 17.684], [-4.028, 15.053, 17.607], [-6.632, 14.041, 17.807], [-9.387, 13.502, 17.842], [-4.749, 17.703, 17.618], [-7.391, 16.87, 17.772], [-10.188, 16.369, 17.591], [-8.292, 21.115, 17.496], [-4.08, 9.974, 19.863], [-2.156, 13.463, 19.863], [-4.816, 12.881, 19.863], [-7.477, 12.3, 19.863], [-2.892, 16.37, 19.863], [-5.553, 15.789, 19.863], [-8.214, 15.207, 19.863], [-10.874, 14.626, 19.863], [-6.29, 18.696, 19.863], [-8.95, 18.114, 19.863], [-1.42, 10.555, 19.863], [0.505, 14.044, 19.863], [-2.382, 8.811, 21.913], [-0.457, 12.3, 21.913], [-3.118, 11.718, 21.913], [-5.779, 11.137, 21.913], [-1.194, 15.207, 21.913], [-3.854, 14.626, 21.913], [-6.515, 14.044, 21.913], [-9.176, 13.463, 21.913], [-4.591, 17.533, 21.913], [-7.252, 16.952, 21.913], [-9.912, 16.37, 21.913], [-7.988, 19.859, 21.913]]}, "work_of_adhesion_is_capped": "The calculated work to part is larger than the metal's own work of cohesion, so the work of adhesion is the latter. The work to part is the interface's, and a margin of under about 0.1 J/m² doesn't settle which would break first.", "notes_on_the_results": {"warnings": ["The first layer's atoms have moved sideways against one another by 0.9 Å in rms, so that layer has turned or rearranged under the rest of the film, and the results are for that structure. In PET-MAD this placing takes 2.18 J/m² to part, against a median of 2.25 for all 16."]}, "run_times": ["search of a film's placings with PET-MAD (120 atoms): 134 s on 16 vCPUs (AMD EPYC).", "r²SCAN+rVV10 relaxation of a slab, 7 runs (48 to 120 atoms): 39 to 1,962 s each on 16 vCPUs (AMD EPYC)."]}